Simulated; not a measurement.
{"material": "monolayer MoSi₂N₄ on ZrSiSe", "family": "contacts to monolayer semiconductors", "design": {"channel": "MoSi2N4", "contact": "ZrSiSe", "face": null}, "system": "monolayer MoSi₂N₄ on ZrSiSe", "channel": "MoSi₂N₄", "contact": "ZrSiSe", "contact_structure": "ZrSiS type", "contact_face": "(001)", "method": "One unstrained sheet on a slab of the contact, relaxed in r²SCAN+rVV10 by our DFT code, with 0.1 eV of Gaussian smearing, from a structure that the learned potential PET-MAD had chosen and relaxed. The free sheet's HSE06 band edges, with spin–orbit shifts from r²SCAN in VASP, are placed by the electrostatic potential at the sheet's innermost atoms. The values are the cells' weighted mean.", "check_against_measurements": {"summary": "Against published spectra of 18 monolayers on clean conductors (such as those of Bruix et al.), hole barriers were 0.20 eV off (root mean square, and 0.64 at worst), and the change from one channel to another 0.13 eV off, while three monolayer transistors' electron barriers (Xing et al. and Liu et al.) were 0.16 to 0.63 eV under the calculated ones. The change from one contact to another is much less sure: in those spectra it was 0.23 eV off, no better than predicting no change (0.20), and in devices, mostly of thicker flakes that were calculated as one sheet, it was 0.34 eV off against 0.42, a gain that rests on one laboratory's series, with only 5 of 14 large calculated changes measured at half their size or more. One more measured contact gave no result, as its relaxation didn't settle. A later comparison, with one spectrum each of MoSSe, WSSe, PtTe₂, phosphorene, arsenene and PbI₂ (such as that of Sakano et al.), was worse: their hole barriers were 0.38 eV off (0.73 for phosphorene), and a change of channel 0.41 eV, against 0.73 for predicting none. Beyond those, only the dichalcogenides of Mo and W, PtSe₂, InSe and GaSe were compared. The other properties, the metallic compounds and most of the other contacts weren't.", "properties": {"electron barrier": {"bar": "missed, with an error of 0.23 eV in a change of contact in spectra, against 0.20 for predicting no change, though it met the bar in devices and, over all the spectra, for a change of channel", "least_change_taken_as_resolved": "0.45 eV"}, "hole barrier": {"bar": "missed, with an error of 0.23 eV in a change of contact in spectra, against 0.20 for predicting no change, though it met the bar in devices and, over all the spectra, for a change of channel", "least_change_taken_as_resolved": "0.45 eV"}}, "failed": {"a barrier's change between two contacts, against spectra": "an error in a change of 0.23 eV, against a bar of 0.40 and 0.20 for predicting no change, though it beat that against devices"}}, "limits": "This is an ideal, clean and static contact to an undoped sheet, unlike a metal that is evaporated straight onto one. The free sheet's edges are moved rigidly, which leaves out the contact's screening of the gap and the mixing of their states. Barriers read from transistors can be far lower. Only pure Fe, Co and Ni have spin, and no charge density wave is looked for, though a contact's free top layer can relax into one. The sheet can shift one thin slab's work function by up to about 0.3 eV.", "definitions": "The electron barrier is the sheet's conduction edge less the Fermi level, and the hole barrier the Fermi level less its valence edge. The spacing is between the two facing planes of atoms. The work of separation parts the two without letting either relax.", "free_sheet": {"structure": "MoSi₂N₄ type (α₁)", "lattice_A": [2.889, 2.889], "ionisation_energy_eV": 5.873, "electron_affinity_eV": 3.496}, "values": {"electron_barrier_eV": 1.326, "hole_barrier_eV": 1.051, "work_function_of_slab_underside_eV": 4.902, "vacuum_level_change_on_adding_sheet_eV": -0.079, "rigid_work_of_separation_J_per_m2": 0.305, "spacing_between_outer_planes_A": 3.336}, "cells": [{"contact_thickness": "2 layers", "contact_strains": [0.0178, -0.0207], "area_A2": 65.07, "weight": 1, "values": {"electron_barrier_eV": 1.326, "hole_barrier_eV": 1.051, "work_function_of_slab_underside_eV": 4.902, "vacuum_level_change_on_adding_sheet_eV": -0.079, "rigid_work_of_separation_J_per_m2": 0.305, "spacing_between_outer_planes_A": 3.336}, "largest_force_eV_per_A": 0.012, "structure_from_learned_potential": {"cell_A": [[0.0, 5.004, 0.0], [-13.002, -2.502, 0.0], [0.0, 0.0, 39.637]], "symbols": ["Mo", "N", "Si", "N", "N", "Si", "N", "Mo", "N", "Si", "N", "N", "Si", "N", "Mo", "N", "Si", "N", "N", "Si", "N", "Mo", "N", "Si", "N", "N", "Si", "N", "Mo", "N", "Si", "N", "N", "Si", "N", "Mo", "N", "Si", "N", "N", "Si", "N", "Mo", "N", "Si", "N", "N", "Si", "N", "Mo", "N", "Si", "N", "N", "Si", "N", "Mo", "N", "Si", "N", "N", "Si", "N", "Se", "Se", "Se", "Se", "Se", "Zr", "Zr", "Zr", "Zr", "Zr", "Si", "Si", "Si", "Si", "Si", "Si", "Si", "Si", "Si", "Si", "Zr", "Zr", "Zr", "Zr", "Zr", "Se", "Se", "Se", "Se", "Se", "Se", "Se", "Se", "Se", "Se", "Zr", "Zr", "Zr", "Zr", "Zr", "Si", "Si", "Si", "Si", "Si", "Si", "Si", "Si", "Si", "Si", "Zr", "Zr", "Zr", "Zr", "Zr", "Se", "Se", "Se", "Se", "Se"], "positions_A": [[-17.046, 0.619, 29.136], [-17.047, 2.288, 30.397], [-17.047, 2.288, 32.132], [-15.602, 1.454, 32.637], [-17.047, 2.289, 27.876], [-17.046, 2.289, 26.138], [-15.601, 1.459, 25.64], [-14.158, 0.619, 29.136], [-14.158, 2.288, 30.397], [-14.158, 2.287, 32.132], [-12.712, 1.454, 32.636], [-14.158, 2.289, 27.876], [-14.155, 2.289, 26.138], [-12.711, 1.451, 25.648], [-15.602, 3.122, 29.135], [-15.603, 4.791, 30.397], [-15.602, 4.79, 32.132], [-14.157, 3.956, 32.637], [-15.603, 4.792, 27.872], [-15.601, 4.792, 26.13], [-14.154, 3.957, 25.644], [-11.267, 0.619, 29.136], [-11.268, 2.288, 30.396], [-11.268, 2.287, 32.131], [-9.823, 1.454, 32.635], [-11.268, 2.288, 27.877], [-11.267, 2.289, 26.141], [-9.823, 1.459, 25.636], [-12.713, 3.121, 29.137], [-12.713, 4.79, 30.397], [-12.713, 4.79, 32.131], [-11.267, 3.956, 32.636], [-12.714, 4.79, 27.88], [-12.712, 4.79, 26.146], [-11.27, 3.956, 25.646], [-8.38, 0.62, 29.133], [-8.38, 2.289, 30.395], [-8.379, 2.287, 32.13], [-6.934, 1.454, 32.636], [-8.38, 2.291, 27.87], [-8.377, 2.291, 26.129], [-6.93, 1.454, 25.646], [-9.822, 3.123, 29.133], [-9.824, 4.791, 30.395], [-9.824, 4.79, 32.13], [-8.379, 3.956, 32.635], [-9.824, 4.793, 27.87], [-9.823, 4.793, 26.129], [-8.377, 3.961, 25.636], [-5.489, 0.618, 29.137], [-5.491, 2.288, 30.397], [-5.49, 2.287, 32.132], [-4.045, 1.454, 32.636], [-5.49, 2.288, 27.88], [-5.488, 2.288, 26.146], [-4.045, 1.455, 25.644], [-6.935, 3.121, 29.136], [-6.936, 4.79, 30.396], [-6.934, 4.79, 32.131], [-5.49, 3.956, 32.636], [-6.935, 4.79, 27.877], [-6.933, 4.791, 26.141], [-5.489, 3.954, 25.648], [-2.601, 2.499, 22.202], [-0.003, 0.003, 22.2], [-7.805, 2.5, 22.2], [-5.198, 0.003, 22.2], [-10.398, -0.002, 22.2], [-2.599, -0.001, 21.067], [-13.0, 0.0, 21.067], [-7.799, -0.002, 21.068], [-5.199, 2.503, 21.067], [-10.4, 2.5, 21.069], [-1.3, 1.251, 18.918], [-11.701, 1.251, 18.918], [-6.5, 1.251, 18.918], [-3.9, 3.753, 18.918], [-9.101, -1.252, 18.918], [-3.901, 1.25, 18.918], [-1.301, 3.752, 18.918], [-9.102, 1.25, 18.918], [-6.502, -1.252, 18.918], [-11.702, -1.252, 18.918], [-2.6, 2.502, 16.759], [0.0, 0.0, 16.759], [-7.801, 2.502, 16.759], [-5.201, 0.0, 16.759], [-10.401, 0.0, 16.759], [-2.6, 0.0, 15.712], [-13.002, 0.0, 15.712], [-7.801, 0.0, 15.712], [-5.201, 2.502, 15.712], [-10.401, 2.502, 15.712], [-2.6, 2.502, 13.506], [0.0, 0.0, 13.506], [-7.801, 2.502, 13.506], [-5.201, 0.0, 13.506], [-10.401, 0.0, 13.506], [-2.6, 0.0, 12.459], [-13.002, 0.0, 12.459], [-7.801, 0.0, 12.459], [-5.201, 2.502, 12.459], [-10.401, 2.502, 12.459], [-1.3, 1.251, 10.296], [-11.702, 1.251, 10.296], [-6.501, 1.251, 10.296], [-3.9, 3.753, 10.296], [-9.101, -1.251, 10.296], [-3.9, 1.251, 10.296], [-1.3, 3.753, 10.296], [-9.101, 1.251, 10.296], [-6.501, -1.251, 10.296], [-11.702, -1.251, 10.296], [-2.6, 2.502, 8.144], [0.0, 0.0, 8.144], [-7.801, 2.502, 8.144], [-5.201, 0.0, 8.144], [-10.401, 0.0, 8.144], [-2.6, 0.0, 7.0], [-13.002, 0.0, 7.0], [-7.801, 0.0, 7.0], [-5.201, 2.502, 7.0], [-10.401, 2.502, 7.0]]}, "structure_after_dft": {"cell_A": [[0.0, 5.004, 0.0], [-13.002, -2.502, 0.0], [0.0, 0.0, 39.637]], "symbols": ["Mo", "N", "Si", "N", "N", "Si", "N", "Mo", "N", "Si", "N", "N", "Si", "N", "Mo", "N", "Si", "N", "N", "Si", "N", "Mo", "N", "Si", "N", "N", "Si", "N", "Mo", "N", "Si", "N", "N", "Si", "N", "Mo", "N", "Si", "N", "N", "Si", "N", "Mo", "N", "Si", "N", "N", "Si", "N", "Mo", "N", "Si", "N", "N", "Si", "N", "Mo", "N", "Si", "N", "N", "Si", "N", "Se", "Se", "Se", "Se", "Se", "Zr", "Zr", "Zr", "Zr", "Zr", "Si", "Si", "Si", "Si", "Si", "Si", "Si", "Si", "Si", "Si", "Zr", "Zr", "Zr", "Zr", "Zr", "Se", "Se", "Se", "Se", "Se", "Se", "Se", "Se", "Se", "Se", "Zr", "Zr", "Zr", "Zr", "Zr", "Si", "Si", "Si", "Si", "Si", "Si", "Si", "Si", "Si", "Si", "Zr", "Zr", "Zr", "Zr", "Zr", "Se", "Se", "Se", "Se", "Se"], "positions_A": [[-17.052, 0.598, 29.051], [-17.051, 2.266, 30.295], [-17.052, 2.266, 32.029], [-15.608, 1.432, 32.526], [-17.052, 2.266, 27.807], [-17.053, 2.266, 26.072], [-15.607, 1.435, 25.575], [-14.163, 0.598, 29.051], [-14.164, 2.266, 30.295], [-14.163, 2.266, 32.029], [-12.718, 1.432, 32.526], [-14.163, 2.266, 27.807], [-14.162, 2.266, 26.072], [-12.717, 1.427, 25.585], [-15.608, 3.101, 29.05], [-15.608, 4.768, 30.295], [-15.608, 4.768, 32.029], [-14.163, 3.934, 32.526], [-15.608, 4.769, 27.803], [-15.607, 4.769, 26.067], [-14.161, 3.934, 25.578], [-11.273, 0.597, 29.052], [-11.273, 2.266, 30.296], [-11.274, 2.266, 32.03], [-9.829, 1.432, 32.526], [-11.273, 2.265, 27.809], [-11.274, 2.264, 26.076], [-9.829, 1.434, 25.576], [-12.718, 3.099, 29.052], [-12.719, 4.768, 30.296], [-12.718, 4.769, 32.03], [-11.274, 3.934, 32.526], [-12.718, 4.766, 27.81], [-12.718, 4.765, 26.078], [-11.275, 3.931, 25.581], [-8.385, 0.598, 29.05], [-8.385, 2.266, 30.295], [-8.384, 2.266, 32.029], [-6.94, 1.432, 32.526], [-8.384, 2.267, 27.805], [-8.383, 2.266, 26.069], [-6.938, 1.428, 25.581], [-9.829, 3.1, 29.05], [-9.828, 4.768, 30.295], [-9.829, 4.768, 32.029], [-8.384, 3.934, 32.526], [-9.829, 4.769, 27.805], [-9.83, 4.769, 26.069], [-8.384, 3.936, 25.576], [-5.495, 0.597, 29.052], [-5.495, 2.266, 30.296], [-5.495, 2.266, 32.03], [-4.05, 1.432, 32.526], [-5.495, 2.264, 27.81], [-5.495, 2.263, 26.078], [-4.052, 1.431, 25.577], [-6.94, 3.1, 29.052], [-6.94, 4.768, 30.296], [-6.94, 4.768, 32.03], [-5.495, 3.935, 32.526], [-6.94, 4.767, 27.809], [-6.939, 4.766, 26.076], [-5.496, 3.929, 25.584], [-2.6, 2.501, 22.244], [-0.001, 0.008, 22.242], [-7.802, 2.505, 22.243], [-5.2, 0.008, 22.242], [-10.4, 0.002, 22.243], [-2.6, 0.002, 21.117], [-13.002, 0.004, 21.116], [-7.801, 0.003, 21.116], [-5.2, 2.506, 21.116], [-10.401, 2.505, 21.116], [-1.3, 1.253, 18.972], [-11.701, 1.253, 18.972], [-6.5, 1.253, 18.972], [-3.9, 3.755, 18.972], [-9.101, -1.25, 18.972], [-3.901, 1.253, 18.974], [-1.301, 3.755, 18.973], [-9.102, 1.253, 18.973], [-6.501, -1.249, 18.973], [-11.702, -1.249, 18.973], [-2.6, 2.502, 16.813], [0.0, 0.0, 16.813], [-7.801, 2.502, 16.813], [-5.201, 0.0, 16.813], [-10.401, 0.0, 16.813], [-2.6, 0.0, 15.779], [-13.002, 0.0, 15.779], [-7.801, 0.0, 15.779], [-5.201, 2.502, 15.779], [-10.401, 2.502, 15.779], [-2.6, 2.502, 13.624], [0.0, 0.0, 13.624], [-7.801, 2.502, 13.624], [-5.201, 0.0, 13.624], [-10.401, 0.0, 13.624], [-2.6, 0.0, 12.589], [-13.002, 0.0, 12.589], [-7.801, 0.0, 12.589], [-5.201, 2.502, 12.589], [-10.401, 2.502, 12.589], [-1.3, 1.251, 10.429], [-11.702, 1.251, 10.429], [-6.501, 1.251, 10.429], [-3.9, 3.753, 10.429], [-9.101, -1.251, 10.429], [-3.9, 1.251, 10.429], [-1.3, 3.753, 10.429], [-9.101, 1.251, 10.429], [-6.501, -1.251, 10.429], [-11.702, -1.251, 10.429], [-2.6, 2.502, 8.285], [0.0, 0.0, 8.285], [-7.801, 2.502, 8.285], [-5.201, 0.0, 8.285], [-10.401, 0.0, 8.285], [-2.6, 0.0, 7.154], [-13.002, 0.0, 7.154], [-7.801, 0.0, 7.154], [-5.201, 2.502, 7.154], [-10.401, 2.502, 7.154]]}}], "run_times": ["starting structure from the learned potential PET-MAD (123 atoms): 183 s on 16 vCPUs (AMD EPYC).", "r²SCAN+rVV10 relaxation in our DFT code (123 atoms): 400 s on 60 vCPUs (AMD EPYC).", "r²SCAN+rVV10 single point in our DFT code (123 atoms): 274 s on 60 vCPUs (Intel Xeon).", "r²SCAN+rVV10 single points on the whole and its two parts in our DFT code (123 atoms): 119 s on 60 vCPUs (AMD EPYC)."]}